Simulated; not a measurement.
{"formula": "LaN", "space_group": "Fm-3m", "property": "sound speeds, the Debye temperature, and rough estimates of the thermal conductivity", "method": {"name": "Christoffel's equation for sound, starting from the crystal as relaxed in vdW-DF2", "program": "VASP 6.6.1", "run_in": "vdW-DF2", "by_quantity": ["Debye temperature, longitudinal speed of sound, transverse speed of sound: vdW-DF2, from the elastic constants"], "in_general": "The elastic constants, from strained cells in the ground state's own method, give the speeds and the Debye temperature. Cahill's model gives the conductivity of a glass, and Slack's formula a rough one for the crystal, with no scattering calculated and the anharmonicity guessed from Poisson's ratio. In our test on 51 measured crystals, with r²SCAN's elastic constants, Slack's was typically off by a factor of 2.6, either way. The ground state's own program gives the stresses. Our own scripts fit the elastic constants to them, and apply the published formulas."}, "values": {"longitudinal_sound_speed_of_a_polycrystal_in_km/s": 5.58, "shear_sound_speed_of_a_polycrystal_in_km/s": 3.17, "Debye_mean_of_the_sound_speeds_in_km/s": 3.52, "highest_sound_speed_in_any_direction_in_km/s": 5.72, "lowest_sound_speed_in_any_direction_in_km/s": 2.91, "acoustic_impedance_of_a_polycrystal_in_MRayl": 35.7, "Debye_temperature_from_the_elastic_constants_in_K": 387, "least_lattice_thermal_conductivity_at_300_K_by_Cahill's_model_in_W/(m_K)": 0.81, "lattice_thermal_conductivity_at_300_K_by_Slack's_formula_in_W/(m_K)": 33.1}, "structure": {"cell": {"a": 5.414}, "sites": [["La", "4a", 0, 0, 0], ["N", "4b", 0.5, 0.5, 0.5]], "relaxed_in": "vdW-DF2", "starting_structure": "a measured one from the Crystallography Open Database"}, "notes_on_the_results": {"notes": ["Sound, from the elastic constants by VASP's vdW-DF2: in a polycrystal 5.58 km/s lengthwise and 3.17 in shear, from a bulk modulus of 113 GPa, a shear modulus of 64.3 GPa and a density of 6.40 g/cm³. Its acoustic impedance is 35.7 MRayl.", "The three waves' speeds in km/s are 5.38, 3.35 and 3.35 along a. Over all directions they range from 2.91 to 5.72.", "Debye temperature: 387 K, from a mean speed of 3.52 km/s, which is over the single crystal's directions and weights the slowest waves most.", "Cahill's model gives 0.81 W/(m K) at 300 K for the conductivity that its lattice would have as a glass, which is roughly the least that it could have.", "Slack's formula gives 33 W/(m K) at 300 K, for 2 atoms in the primitive cell and a Grüneisen parameter of 1.56, which is only guessed from Poisson's ratio, 0.26. No scattering of phonons was calculated."]}, "run_times": {"this_calculation": ["The learned potential PET-OMat, finite-difference Hessian to precondition DFT's relaxation, 2 runs (2 atoms): 1 s each on 4 vCPUs (Intel Xeon).", "VASP, vdW-DF2 relaxation in a fixed cell for the elastic constants, 2 runs (2 atoms, 21×21×21 k-mesh, 1 step): 79 s to 2.1 min each on 16 vCPUs (AMD EPYC).", "Together these used 55 vCPU-minutes."]}}